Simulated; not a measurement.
{"formula": "La2TeS2", "space_group": "Immm", "property": "phonon spectrum", "method": {"name": "harmonic phonons by finite displacements in r²SCAN+rVV10", "program": "The DFT code for the forces and phonopy 4.13 for the interpolation, with our own scripts for the force constants and sums", "known_error": "In our tests of r²SCAN on insulators without moments, the highest optical frequency at Γ, without any longitudinal shift, was typically 1.3% from the measured one (91 crystals) and the entropy at 298 K 1.2% (62), with nine in ten within about 6 and 4%, but one soft polar mode was 30% too low."}, "notes": ["The force constants are from frozen waves at 10 distinct wavevectors, on a superlattice that is at least 11 Å across.", "The LO–TO splitting is from Born charges and ε∞ found by perturbation theory with r²SCAN.", "The optical frequencies at Γ are without the shift of the longitudinal modes.", "The sums over the modes are given whether or not the crystal survives to each temperature, and leave out anharmonicity and thermal expansion.", "An instability between the calculated wavevectors could be missed, as could a weak one to a uniform strain.", "The Debye temperature is that of a Debye spectrum with the same mean frequency, and can lie far from the usual one, which rests on the sound waves.", "Wavevectors q are in the reciprocal axes of the conventional cell.", "The values leave out spin–orbit coupling.", "The remaining notes are on the crystal's structure and ground state.", "The gap in r²SCAN+rVV10 is typically 20 to 30% too narrow, by our tests."], "caution": "Some of these results are doubtful; see the notes after them.", "structure": {"cell": {"a": 4.492, "b": 5.508, "c": 14.428}, "sites": [["La", "4i", 0, 0, 0.1619], ["Te", "2b", 0, 0.5, 0.5], ["S", "4j", 0.5, 0, 0.286]], "relaxed_in": "r²SCAN+rVV10", "starting_structure": "a calculated one from the Alexandria database"}, "values": {"has_imaginary_modes": false, "highest_frequency_cm-1": 325, "optical_frequencies_at_gamma_cm-1": [29, 90, 91, 111, 132, 142, 188, 190, 218, 219, 227, 269], "highest_longitudinal_frequency_at_gamma_cm-1": 325, "frequencies_at_zone_boundary_cm-1": {"q = (0, 0, 1)": [13, 24, 57, 61, 78, 89, 92, 116, 171, 186, 190, 218, 227, 263, 269], "q = (1/2, 0, 1/2)": [18, 63, 70, 72, 83, 102, 123, 133, 139, 196, 196, 231, 235, 248, 248], "q = (1/2, 1/2, 0)": [21, 78, 81, 92, 102, 114, 127, 152, 160, 183, 186, 196, 196, 293, 294], "q = (0, 1/2, 1/2)": [23, 44, 49, 80, 92, 114, 120, 147, 154, 188, 200, 205, 206, 291, 309]}, "dispersion_cm-1": {"(ζ, 0, 0)": {"ζ = 0": [0, 0, 0, 29, 90, 91, 123, 132, 142, 190, 218, 219, 227, 263, 269], "ζ = 1/4*": [22, 45, 52, 76, 86, 100, 107, 128, 137, 189, 208, 229, 233, 253, 263], "ζ = 1/2*": [18, 70, 70, 71, 75, 106, 124, 128, 140, 195, 196, 230, 235, 248, 248], "ζ = 3/4*": [21, 41, 52, 54, 88, 106, 113, 136, 138, 186, 215, 222, 233, 236, 263], "ζ = 1": [13, 24, 57, 61, 78, 89, 92, 116, 171, 186, 190, 218, 227, 263, 269]}, "(0, ζ, 0)": {"ζ = 0": [0, 0, 0, 32, 90, 91, 111, 132, 142, 188, 190, 218, 219, 269, 325], "ζ = 1/4*": [11, 26, 29, 79, 88, 112, 116, 138, 138, 191, 195, 206, 214, 280, 321], "ζ = 1/2*": [26, 40, 49, 80, 93, 115, 121, 147, 153, 188, 200, 203, 207, 293, 307], "ζ = 3/4*": [25, 55, 58, 66, 82, 95, 116, 127, 153, 184, 193, 216, 228, 273, 289], "ζ = 1": [13, 24, 57, 61, 78, 89, 92, 116, 171, 186, 190, 218, 227, 263, 269]}, "(0, 0, ζ)": {"ζ = 0": [0, 0, 0, 29, 90, 91, 111, 142, 154, 188, 190, 219, 227, 262, 269], "ζ = 1/4*": [4, 16, 22, 29, 88, 91, 111, 133, 160, 187, 189, 220, 227, 262, 269], "ζ = 1/2*": [8, 27, 31, 44, 81, 92, 113, 119, 166, 186, 188, 221, 227, 262, 269], "ζ = 3/4*": [12, 25, 46, 64, 71, 92, 102, 115, 170, 186, 188, 219, 227, 263, 269], "ζ = 1": [13, 24, 57, 61, 78, 89, 92, 116, 171, 186, 190, 218, 227, 263, 269]}}, "density_of_states": {"bin_width_cm-1": 20, "percent_of_modes": [2, 7, 6, 8, 9, 10, 10, 7, 0, 12, 11, 4, 2, 4, 6, 1, 0]}, "mean_frequency_cm-1": 146, "mean_frequency_by_element_cm-1": {"La": 111, "Te": 79, "S": 214}, "debye_temperature_of_the_mean_frequency_K": 279, "widest_gap_cm-1": 9, "branch_groups": [{"branches": 9, "range_cm-1": [0, 171], "kinetic_energy_percent": {"La": 59, "Te": 33}}, {"branches": 6, "range_cm-1": [180, 325], "kinetic_energy_percent": {"S": 89, "La": 11}}], "zero_point_energy_meV_per_atom": 27.1, "vibrational_free_energy_meV_per_atom": {"50 K": 26, "100 K": 20, "200 K": -5, "298 K": -40, "600 K": -193, "1000 K": -454}, "vibrational_entropy_J_per_K_mol_atoms": {"50 K": 6.9, "100 K": 16.1, "200 K": 30.1, "298 K": 39.3, "600 K": 56.3, "1000 K": 68.9}, "isochoric_heat_capacity_J_per_K_mol_atoms": {"50 K": 9.5, "100 K": 17.2, "200 K": 22.3, "298 K": 23.7, "600 K": 24.6, "1000 K": 24.8}, "isochoric_specific_heat_at_298_K_J_per_g_K": 0.252, "mean_on_site_force_constant_N_per_m": {"La": 121, "Te": 65, "S": 93}, "rms_displacement_along_one_axis_at_298_K_Å": null, "rms_displacement_along_one_axis_at_0_K_Å": null, "rms_displacement_by_axis_at_298_K_Å": null}, "ground_state": {"method": "r²SCAN+rVV10", "program": "dft", "energy_above_hull_meV_per_atom": 106, "magnetic_order": "none"}, "notes_on_the_results": {"notes": ["No mode is imaginary at the wavevectors that were calculated. Between them the interpolation dips to 5i cm⁻¹ in a few modes, which is probably its own error.", "The zone's boundary is listed only where a wave doubles the cell. The softest mode there has 82% of its kinetic energy on La and 18% on S, and moves the atoms mostly along b.", "The displacements are unsettled and may be far off, and the sums at 50 to 200 K are less sure than the rest, since they rest on the longest waves, which the interpolation makes too soft.", "The dispersion's lines are in the reciprocal axes of the conventional cell, and run from Γ up to the wave that doubles the primitive cell. A point with * is interpolated, which is least sure for the lowest branches, and can make a real mode imaginary. At ζ = 0 the longitudinal modes have their shift for that direction. Here the interpolation may well make the lowest modes too soft.", "The remaining notes are on the crystal's structure and ground state.", "The crystal lies 106 meV per atom above another structure of this formula, one built by analogy with a form of Nd₂TeS₂, in space group P-3m1."]}, "run_times": {"this_property": ["r²SCAN+rVV10 single point, 7 runs (5 atoms, 192 k-points): 19 to 43 s each on 4 vCPUs (Intel Xeon), summing to 4.5 min.", "r²SCAN+rVV10 single point, 42 runs: from 17 s (10 atoms, 96 k-points) to 89 s (30 atoms, 32 k-points) on 16 vCPUs (Intel Xeon), summing to 27 min.", "r²SCAN DFPT permittivity and Born charges with their ground state (5 atoms, 80 k-points, further k-points of its own for the field's response): 64 s on 4 vCPUs (Intel Xeon).", "phonopy, phonon spectrum and thermal properties from given force constants (5 atoms): 2 s on 4 vCPUs (Intel Xeon).", "phonopy, phonon density of states from given force constants (5 atoms): 1 s on 4 vCPUs (Intel Xeon).", "phonopy, phonon dispersion from given force constants (5 atoms): 1 s on 4 vCPUs (Intel Xeon).", "Together these used 7.6 vCPU-hours."]}}